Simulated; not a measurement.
{"material": "amorphous SiO₂/largely crystalline HfO₂ with an oxide layer of 75% Ba and 25% Ge", "family": "dipole layers between amorphous silica and largely crystalline hafnia", "design": {"dopant": "Ba", "codopant": "Ge", "share": 25}, "added_cations_1e14_per_cm2": {"Ba": 5.44, "Ge": 1.81}, "method": "Learned potentials made this structure. NEP89 quenched the two films, and PET-MAD relaxed them, and then, with every mass set to 25 u, melted the middle of the stack at 5000 K, held it at 3200 K for 4.5 ps, cooled it to 1400 K in 9 ps and then to 100 K, and relaxed it. r²SCAN at 500 eV (PAW, Γ point, dipole correction) then relaxed it for up to 12 steps, towards 0.12 eV/Å. Atoms tagged 0 stayed where the potentials put them, and those tagged 2 moved as one body. The undoped stacks' and crystalline oxides' values were calculated beforehand in the DFT code, with the same PAW files. A threshold shift is the vacuum step of a blank, which is the same stack with a layer of HfO₂, less this stack's.", "check_against_measurements": "This method missed its check: for six elements, differences between mean shifts were 0.32 V off, where 0.25 was allowed and predicting no change gives 0.44. That supports a large change's direction, and not its size. The other quantities are unchecked. No measured shift was compared for Ba. No measured shift was compared for Ge.", "limits": "There is no silicon channel, gate metal or fixed charge, and the layer was put at the interface by hand. The potentials have no explicit long-range electrostatics. PET-MAD's energies favour large dipoles more than r²SCAN's do, so it probably exaggerates differences between layers. The slab's free faces can set its gap. The melt's height is fixed by an assumed volume for each oxide, which the added thickness mostly repeats.", "note": "This is one small glass. Its step scatters from glass to glass by 0.6 to 1.2 V, depending on the layer, so only the mean of many is a prediction. A state's shares are as the DFT code divides it among the atoms, and another division would give other shares.", "zero_of_the_shifts": "The blank only adds HfO₂ to HfO₂, which should shift nothing, yet its vacuum step lies 0.26 ± 0.05 V from that of the stack with no layer, for an unknown cause. So the zero of these shifts is unsure by about that much, and those from the blank were mostly more negative than the measured ones.", "threshold_shift_of_all_cells_V": {"mean": -1.152, "standard_error": 0.093, "cells": 126, "mean_from_the_stack_with_no_layer": -0.889}, "r2SCAN": {"vacuum_step_hafnia_less_silica_eV": 0.306, "slab_gap_eV": 2.869, "highest_filled_state_shares": {"O": 0.94, "Si": 0.0, "Hf": 0.06, "Ba": 0.0, "Ge": 0.0}, "lowest_empty_state_shares": {"O": 0.63, "Si": 0.14, "Hf": 0.01, "Ba": 0.02, "Ge": 0.21}, "threshold_shift_V": -2.234, "largest_force_left_eV_per_angstrom": 0.089, "dopants": {"Ba": {"effective_coordination_number": 5.48, "oxygen_bond_angstrom": 2.699, "share_of_its_oxygens_on_Si": 0.42, "share_of_its_oxygens_on_Hf": 0.65}, "Ge": {"effective_coordination_number": 4.1, "oxygen_bond_angstrom": 1.786, "share_of_its_oxygens_on_Si": 0.44, "share_of_its_oxygens_on_Hf": 0.56}}, "Si_O_Si_bridges": 43, "oxygens_on_one_Si": 10, "O_O_bonds": 0}, "structure_from_the_learned_potentials": {"cell_angstrom": [10.5, 10.5, 30.0], "elements": "O O O O Si O O Si Si Si O O Si O O O O Si Si O O O O O Si Si O Si O O O O O Si Si Si O Si Si Si Si O O O O O O Si O O O O O O O O O O Si Si Si O O Si O O Si O O O Si O O O O O Hf O O Hf O O O O Hf O O O O O O O Hf O Hf O Hf O O Hf O O Hf Hf Hf Hf O Hf Hf O O Hf O O Hf O O O O O O Hf Hf O Hf O O O O O Hf Hf Hf O O Hf O Hf O O Hf O O O Ba O Ba O Ge O Ge O O Ba O O Ba O Ba O O Ba", "tags": "101101000001100010010001011001010111111110001101100101011110111010010001211112222122122111112211122211121112211212122121211121121212222212211222111111111111111111", "positions_angstrom": [[2.759, 7.008, 10.242], [8.428, 9.501, 7.636], [1.222, 2.665, 9.866], [3.904, 6.208, 12.55], [6.46, 1.243, 6.159], [7.44, 4.965, 14.025], [7.334, 5.438, 5.876], [0.918, 10.482, 6.673], [5.293, 10.36, 8.404], [8.407, 6.592, 6.334], [3.147, 2.494, 6.242], [6.734, 7.247, 15.028], [6.703, 8.076, 11.321], [2.041, 4.934, 6.212], [6.105, 4.55, 8.126], [6.341, 0.931, 7.752], [5.08, 10.369, 9.979], [0.314, 2.493, 8.486], [7.405, 8.448, 8.331], [1.56, 8.678, 12.77], [0.814, 1.424, 7.396], [8.409, 8.034, 5.504], [5.873, 8.886, 7.942], [4.732, 5.235, 10.295], [0.693, 5.272, 7.08], [5.113, 10.359, 11.586], [5.454, 1.364, 12.096], [3.574, 0.929, 6.287], [9.287, 2.164, 8.879], [5.329, 2.796, 9.94], [3.861, 0.274, 7.763], [3.621, 10.135, 12.121], [2.281, 0.068, 5.775], [0.516, 9.388, 9.451], [4.105, 6.532, 10.978], [3.593, 4.744, 13.226], [6.92, 2.538, 14.732], [1.244, 6.588, 9.851], [8.959, 1.122, 10.092], [7.756, 6.573, 13.985], [2.015, 9.961, 11.976], [7.872, 6.982, 7.827], [10.147, 10.115, 5.725], [5.003, 0.852, 5.489], [6.401, 9.49, 12.066], [0.273, 7.878, 10.016], [0.218, 3.897, 7.745], [6.345, 2.248, 11.064], [0.388, 3.278, 12.614], [9.927, 5.966, 6.309], [1.153, 6.205, 8.308], [7.467, 7.143, 12.397], [7.592, 0.254, 5.499], [5.222, 7.658, 10.846], [3.555, 4.084, 8.253], [7.377, 1.254, 10.315], [5.006, 3.966, 13.601], [7.049, 3.325, 12.04], [10.449, 1.717, 12.846], [6.264, 4.364, 6.494], [6.628, 3.65, 13.596], [9.639, 10.195, 9.751], [0.78, 5.354, 10.802], [4.898, 4.13, 9.166], [9.537, 1.39, 11.562], [6.743, 2.852, 6.044], [3.355, 4.049, 6.627], [2.942, 3.804, 11.999], [0.94, 9.397, 7.877], [4.732, 4.597, 5.939], [8.635, 9.6, 6.026], [7.549, 8.358, 9.965], [4.447, 9.611, 22.695], [9.639, 1.187, 17.032], [8.298, 7.835, 20.907], [8.374, 4.347, 20.913], [9.581, 4.469, 19.227], [7.216, 0.864, 24.455], [1.918, 9.609, 22.489], [0.676, 2.611, 24.078], [7.215, 7.867, 24.467], [4.873, 8.05, 16.947], [7.215, 4.36, 24.461], [4.772, 4.365, 24.504], [8.134, 1.085, 15.736], [4.772, 7.859, 24.506], [4.451, 2.613, 22.69], [3.697, 0.33, 16.646], [8.445, 0.87, 20.858], [2.867, 7.741, 20.846], [5.866, 4.331, 20.741], [2.538, 6.646, 18.687], [5.921, 2.612, 24.084], [9.694, 9.61, 22.698], [2.192, 2.661, 20.212], [6.403, 0.478, 16.791], [6.806, 2.707, 20.283], [4.774, 0.863, 24.506], [7.167, 6.12, 22.506], [5.919, 9.611, 24.087], [0.791, 10.38, 19.172], [2.848, 4.52, 20.705], [1.757, 0.536, 17.038], [0.67, 6.112, 24.08], [4.838, 0.992, 18.249], [6.085, 9.105, 15.748], [3.0, 0.928, 20.931], [3.332, 7.861, 22.975], [5.915, 6.112, 24.087], [1.652, 1.827, 15.626], [0.326, 2.696, 19.649], [8.58, 7.863, 22.989], [5.629, 2.764, 18.468], [7.165, 9.613, 22.502], [6.833, 6.089, 20.371], [4.45, 6.113, 22.687], [10.028, 4.365, 24.508], [2.887, 1.908, 18.527], [1.969, 7.864, 24.453], [8.444, 9.772, 18.773], [9.696, 6.115, 22.694], [2.267, 9.704, 20.326], [7.26, 9.517, 20.382], [5.958, 0.673, 19.966], [3.336, 4.362, 22.972], [4.84, 9.538, 14.432], [5.418, 5.967, 18.828], [1.922, 2.614, 22.489], [7.996, 9.782, 15.103], [1.969, 4.358, 24.446], [4.346, 7.594, 18.784], [3.337, 0.862, 22.972], [8.583, 4.363, 22.987], [10.029, 0.863, 24.507], [9.698, 2.615, 22.694], [0.674, 9.609, 24.079], [0.37, 5.838, 20.041], [8.586, 0.862, 22.984], [1.969, 0.859, 24.443], [3.704, 9.642, 19.032], [9.459, 1.014, 19.063], [1.919, 6.118, 22.493], [10.026, 7.86, 24.511], [7.171, 2.617, 22.5], [9.601, 9.034, 13.266], [1.19, 9.269, 16.376], [10.006, 7.694, 17.879], [9.994, 4.941, 17.371], [1.362, 3.77, 11.237], [8.298, 2.747, 18.836], [2.052, 6.114, 20.354], [8.084, 5.878, 18.832], [5.828, 8.082, 20.149], [6.569, 4.784, 17.039], [9.576, 1.505, 14.159], [1.302, 0.784, 12.707], [0.419, 4.035, 15.346], [1.666, 10.044, 10.383], [3.856, 1.474, 14.437], [2.718, 4.968, 14.508], [9.29, 6.81, 14.308], [2.866, 7.888, 15.006]]}, "structure_after_r2SCAN": {"cell_angstrom": [10.5, 10.5, 30.0], "elements": "O O O O Si O O Si Si Si O O Si O O O O Si Si O O O O O Si Si O Si O O O O O Si Si Si O Si Si Si Si O O O O O O Si O O O O O O O O O O Si Si Si O O Si O O Si O O O Si O O O O O Hf O O Hf O O O O Hf O O O O O O O Hf O Hf O Hf O O Hf O O Hf Hf Hf Hf O Hf Hf O O Hf O O Hf O O O O O O Hf Hf O Hf O O O O O Hf Hf Hf O O Hf O Hf O O Hf O O O Ba O Ba O Ge O Ge O O Ba O O Ba O Ba O O Ba", "tags": "101101000001100010010001011001010111111110001101100101011110111010010001211112222122122111112211122211121112211212122121211121121212222212211222111111111111111111", "positions_angstrom": [[2.793, 7.071, 10.124], [8.428, 9.501, 7.636], [1.226, 2.702, 9.855], [3.772, 6.312, 12.472], [6.46, 1.243, 6.159], [7.401, 5.074, 13.944], [7.334, 5.438, 5.876], [0.918, 10.482, 6.673], [5.293, 10.36, 8.404], [8.407, 6.592, 6.334], [3.147, 2.494, 6.242], [6.553, 7.33, 14.965], [6.719, 8.133, 11.324], [2.041, 4.934, 6.212], [6.105, 4.55, 8.126], [6.341, 0.931, 7.752], [5.086, 10.377, 9.974], [0.314, 2.493, 8.486], [7.405, 8.448, 8.331], [1.504, 8.71, 12.648], [0.814, 1.424, 7.396], [8.409, 8.034, 5.504], [5.873, 8.886, 7.942], [4.706, 5.224, 10.3], [0.693, 5.272, 7.08], [5.056, 10.399, 11.589], [5.433, 1.4, 12.09], [3.574, 0.929, 6.287], [9.287, 2.164, 8.879], [5.302, 2.773, 9.9], [3.861, 0.274, 7.763], [3.523, 10.282, 12.016], [2.281, 0.068, 5.775], [0.468, 9.411, 9.441], [4.101, 6.573, 10.915], [3.484, 4.88, 13.199], [6.731, 2.681, 14.637], [1.258, 6.632, 9.838], [8.951, 1.133, 10.098], [7.673, 6.692, 14.004], [1.928, 10.037, 11.919], [7.872, 6.982, 7.827], [10.147, 10.115, 5.725], [5.003, 0.852, 5.489], [6.331, 9.52, 12.068], [0.266, 7.899, 9.985], [0.218, 3.897, 7.745], [6.318, 2.27, 11.047], [0.287, 3.34, 12.587], [9.927, 5.966, 6.309], [1.153, 6.205, 8.308], [7.512, 7.248, 12.412], [7.592, 0.254, 5.499], [5.272, 7.639, 10.811], [3.555, 4.084, 8.253], [7.369, 1.284, 10.329], [4.925, 4.165, 13.568], [6.95, 3.436, 11.968], [10.362, 1.778, 12.895], [6.264, 4.364, 6.494], [6.527, 3.803, 13.509], [9.583, 10.198, 9.716], [0.815, 5.416, 10.82], [4.898, 4.13, 9.166], [9.573, 1.432, 11.522], [6.743, 2.852, 6.044], [3.355, 4.049, 6.627], [2.872, 3.839, 12.038], [0.94, 9.397, 7.877], [4.732, 4.597, 5.939], [8.635, 9.6, 6.026], [7.555, 8.398, 9.957], [3.872, 9.785, 22.393], [9.401, 1.38, 16.846], [7.782, 8.018, 20.575], [7.805, 4.509, 20.596], [9.028, 4.585, 18.929], [6.641, 1.039, 24.152], [1.343, 9.783, 22.186], [0.101, 2.785, 23.775], [6.641, 8.041, 24.164], [4.529, 8.198, 16.782], [6.641, 4.534, 24.158], [4.198, 4.539, 24.201], [7.795, 1.237, 15.673], [4.198, 8.033, 24.204], [3.876, 2.787, 22.388], [3.112, 0.42, 16.37], [7.882, 1.035, 20.569], [2.33, 7.893, 20.526], [5.318, 4.443, 20.441], [1.971, 6.839, 18.351], [5.346, 2.786, 23.781], [9.12, 9.785, 22.395], [1.653, 2.837, 19.917], [5.895, 0.645, 16.53], [6.258, 2.832, 19.975], [4.199, 1.038, 24.204], [6.592, 6.294, 22.203], [5.345, 9.785, 23.784], [0.242, 10.47, 18.906], [2.284, 4.705, 20.37], [1.154, 0.795, 16.641], [0.096, 6.286, 23.777], [4.265, 1.11, 17.968], [5.812, 9.21, 15.616], [2.449, 1.108, 20.616], [2.758, 8.035, 22.672], [5.34, 6.286, 23.784], [1.245, 2.056, 15.198], [-0.228, 2.85, 19.446], [8.005, 8.037, 22.686], [5.034, 2.894, 18.177], [6.591, 9.787, 22.199], [6.286, 6.203, 20.084], [3.875, 6.288, 22.384], [9.453, 4.539, 24.206], [2.27, 2.066, 18.193], [1.394, 8.039, 24.15], [7.88, 9.992, 18.435], [9.121, 6.289, 22.391], [1.726, 9.87, 20.047], [6.714, 9.674, 20.089], [5.394, 0.815, 19.68], [2.761, 4.537, 22.669], [4.6, 9.607, 14.268], [4.802, 6.099, 18.629], [1.348, 2.788, 22.186], [7.721, 9.911, 15.109], [1.394, 4.532, 24.144], [3.813, 7.764, 18.579], [2.763, 1.036, 22.67], [8.009, 4.538, 22.684], [9.454, 1.037, 24.204], [9.124, 2.789, 22.392], [0.1, 9.783, 23.776], [-0.208, 6.004, 19.748], [8.011, 1.037, 22.681], [1.394, 1.034, 24.14], [3.177, 9.8, 18.766], [8.983, 1.154, 18.859], [1.345, 6.292, 22.191], [9.452, 8.034, 24.208], [6.596, 2.791, 22.197], [9.678, 9.224, 13.647], [0.598, 9.529, 15.886], [9.433, 7.795, 17.65], [9.586, 5.09, 17.146], [1.31, 3.797, 11.237], [7.769, 2.845, 18.494], [1.478, 6.286, 20.028], [7.503, 5.974, 18.496], [5.294, 8.23, 19.91], [5.854, 4.954, 16.765], [9.293, 1.553, 14.059], [1.212, 0.816, 12.72], [0.134, 4.421, 15.125], [1.596, 10.144, 10.329], [3.638, 1.611, 14.289], [2.624, 5.136, 14.491], [9.173, 6.909, 14.485], [2.582, 8.051, 14.972]]}, "run_times": ["melt and quench of 2 cells with the learned potential PET-MAD, 64 runs (162 atoms): 2,371 to 5,927 s each on 4 vCPUs (AMD EPYC, Intel Xeon).", "r²SCAN relaxation, 126 runs (162 atoms): 121 to 983 s each on 16 vCPUs (AMD EPYC, Intel Xeon).", "HSE06 single point, 4 runs (162 atoms): 377 to 1,024 s each on 16 vCPUs (AMD EPYC, Intel Xeon).", "r²SCAN relaxation (162 atoms): 635 s on 16 vCPUs (AMD EPYC)."]}